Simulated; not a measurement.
{"step": "Ti(N(CH3)2)3(Cp)* → Ti(CH3NCH2)(N(CH3)2)2(Cp)* + H*", "abbreviations": {"Cp": "cyclopentadienyl, C5H5"}, "face": "C54-TiSi₂(131)", "about": "Part of a network of reactions for the thermal atomic layer deposition of TiSi2 on itself. The slab was cut from the crystal at rev-vdW-DF2's lattice (a = 4.805, b = 8.267, c = 8.541 Å), and is 7.5 Å thick, with its lowest 50% of atoms held and Si and Ti outermost. In rev-vdW-DF2 its surface energy is 10% above that of the lowest face that was tried, (111), at chemical potentials midway between those of the film's equilibria with its two neighbouring solids. In rev-vdW-DF2's tests of this slab with Cl, CO and an adatom, a finer k-mesh than the energies' moved an energy of adsorption by up to 0.01 eV (0.8%), a wider cell (where the site was the same) by 0.008 eV (0.5%), and more held layers by 0.01 eV (0.7%), where the percentages are of those energies' mean size. By rev-vdW-DF2's static energies this ending would take up more Si even at the film's Si-poor limit, so a lone fragment here binds to a face that would probably be partly covered. The film is taken to be this form of the crystal, though it may grow in another, or be amorphous.", "method": "Plane-wave PAW DFT in our DFT code. rev-vdW-DF2 made the structures and vibrations, from starts that learned potentials proposed, and r²SCAN+rVV10, optB88-vdW and RPBE are single points on those structures. optB88-vdW is close kin to rev-vdW-DF2, so their agreement shows little, and RPBE has no dispersion, so it binds large fragments too weakly. A star marks what is adsorbed. Each fragment is alone in its cell on a clean face, where a film that grows is crowded and rough. Energies are electronic, with no zero-point energy unless they say so. The slab is Ti40Si80, with its lowest 60 atoms held, in a cell of 1.84 nm² by 27.5 Å, with a dipole correction. Its k-mesh is 2×2 shifted for structures and 3×3 for energies, which are extrapolated from a Gaussian smearing of 0.2 eV. Each energy had a search for lower electronic states. rev-vdW-DF2's also tested for a magnet, and the other methods have spin only where it found one. Wavenumbers are with the slab held still, so by the reduced mass the stretch of a bond to one of its atoms is too low, by up to about half where that atom is much the lighter. Reactants and products are each at their lowest found, and apart, from runs that aren't among those timed here. For a metal complex that any cycle doses, a whole silane, H2, O2, O3 and N2O, that is only among the forms in which it lands from the gas. Free molecules and solids were relaxed in rev-vdW-DF2 too, in cells and meshes of their own, and each method has one cutoff for them and the slab. Atoms count as bonded within 1.22 times the sum of their covalent radii plus 0.1 Å, and hollows of different stacking aren't told apart.", "search": "The learned potential PET-MAD began 18 scans and 40 guesses with the bonds half made, and refined the lowest, which it also tried at 24 other places. Another learned potential climbed from 32 copies of the lowest tops. DFT tried 2 of the lowest paths, and a lower one may exist. Moves between sites and conformers are taken to be faster than the step. One calculator jumped between all these structures, which is the likely cause of any warning on its trajectory's energy.", "known_errors": ["Against 15 barriers of small molecules on Ru, Rh, Ir and NiAl, derived from measurements (three are those of functionals that match molecular beams, one of them RPBE), the mean absolute error was 0.41 eV (46% of the mean size) in rev-vdW-DF2, 0.50 (55%) in r²SCAN+rVV10, 0.35 (39%) in optB88-vdW and 0.16 (18%) in RPBE. On average rev-vdW-DF2 put the 7 from the gas 0.56 eV (77%) too low, the 5 splittings on the surface 0.29 eV (31%) too low and the 3 recombinations 0.28 eV (22%) too high. In rev-vdW-DF2, 29 differences between them of over 0.2 eV (0.87 on average) were 58% off, and 86% had the right sign. So rev-vdW-DF2 missed our pass mark (0.2 eV and 25%, with differences under 50% off and 85% right in sign). RPBE met it. Trends between faces are barely tested. No measured case had a halogen, a precursor or a large ligand, or was on Mo or a silicide.", "In all 26 whole reactions that were checked against tabulated enthalpies (of metal halides, carbonyls and RuO₄), all four methods put the way from the gaseous precursor to the film too far uphill, by a mean 1.6 to 1.9 eV a molecule (47% to 57% of the mean size). Their spread doesn't show this error, and how it's shared among the steps is unknown.", "A random 162 steps were searched again on PET-MAD alone, about three times as hard and from another seed. In rev-vdW-DF2 its top was over 0.1 eV lower (about 14% of a typical barrier) in 24, and that much higher in 11. Only 10 of the lower ones were converged saddles that lead to the products, and those were at most 0.5 eV lower.", "As a test of the program alone, VASP made r²SCAN+rVV10 single points on the same structures for 1099 steps of smaller fragments without spin. Its barriers differed from our DFT code's by a mean 0.004 eV (0.6% of their mean size), and by at most 0.03."], "outcome": "The top is a saddle that was converged on DFT's forces, with a negative curvature along its mode. DFT relaxations from its two sides gave the structures before and after it. Those could stop at 0.05 eV/Å, so either may be a shelf and no true minimum.", "top_above_the_reactants_eV": {"rev-vdW-DF2": 1.01, "r²SCAN+rVV10": 1.1, "optB88-vdW": 1.07, "RPBE": 1.23, "range": "0.22 eV, 20% of their mean size (0.09 eV without RPBE)"}, "top_above_the_free_molecule_eV": {"rev-vdW-DF2": -1.06, "r²SCAN+rVV10": -1.01, "optB88-vdW": -1.07, "RPBE": 1.52, "range": "2.59 eV, 222% of their mean size (0.06 eV without RPBE)", "signs": "differ, but only by RPBE's"}, "reaction_energy_eV": {"rev-vdW-DF2": -0.46, "r²SCAN+rVV10": -0.5, "optB88-vdW": -0.38, "RPBE": 0.14, "range": "0.64 eV, 173% of their mean size (0.12 eV without RPBE)", "signs": "differ, but only by RPBE's"}, "rates": {"about": "By transition-state theory, at kT/h over the highest in free energy of the top and the two sides, with no tunnelling, diffusion or count of equivalent paths. Where two fragments meet, a constant is per site, and is to be multiplied by both coverages. The adsorbate's atoms vibrate harmonically on a rigid slab, with imaginary modes and those under 50 cm⁻¹ raised to that, which understates the entropy of what is loosely bound.", "°C": [200, 300, 400], "forward": {"rev-vdW-DF2_zero_point_change_to_the_top_eV": -0.21, "rev-vdW-DF2_prefactor_over_the_top_at_300_°C_per_s": "1.4e+12", "log10_rate_constant_per_s": {"rev-vdW-DF2": [3.6, 5.1, 6.2], "r²SCAN+rVV10": [2.6, 4.3, 5.5], "optB88-vdW": [2.9, 4.5, 5.7], "RPBE": [1.2, 3.2, 4.6], "range": [2.4, 1.9, 1.6], "range_without_RPBE": [1.0, 0.8, 0.7]}}, "backward": {"rev-vdW-DF2_zero_point_change_to_the_top_eV": -0.12, "rev-vdW-DF2_prefactor_over_the_top_at_300_°C_per_s": "6.8e+13", "log10_rate_constant_per_s": {"rev-vdW-DF2": [-0.6, 2.0, 3.8], "r²SCAN+rVV10": [-2.0, 0.8, 2.8], "optB88-vdW": [-0.5, 2.1, 3.9], "RPBE": [3.5, 5.4, 6.7], "range": [5.5, 4.6, 3.9], "range_without_RPBE": [1.5, 1.3, 1.1]}}, "from_the_gas": {"about": "Of an ideal gas that is trapped at every collision, and then either leaves or takes this step, on 15 sites a nm².", "collisions_per_site_and_s_at_10_Pa": [5200.0, 4700.0, 4300.0], "log10_chance_per_collision": {"rev-vdW-DF2": [0.0, 0.0, 0.0], "r²SCAN+rVV10": [0.0, 0.0, 0.0], "optB88-vdW": [0.0, 0.0, 0.0], "RPBE": [-22.2, -19.6, -17.7], "range": [22.2, 19.6, 17.7], "range_without_RPBE": [0.0, 0.0, 0.0]}}}, "in_rev-vdW-DF2": {"apart": {"Ti(N(CH3)2)3(Cp)*": "Ti to 1 Si and 1 Ti; N to 1 Ti; C to 1 Ti (×5)", "Ti(CH3NCH2)(N(CH3)2)2(Cp)*": "Ti to 2 Si and 2 Ti; C to 1 Si; N to 1 Ti (×2); C to 1 Ti (×5)", "H*": "H to 2 Ti"}, "along_the_path": {"before": {"eV_against_the_top_on_the_structures_mesh": -0.98, "parting_C25–H28_Å": 1.11, "bonded": "Ti to 1 Si and 1 Ti; N to 1 Ti; C to 1 Ti (×5)"}, "top": {"eV_against_the_top_on_the_structures_mesh": 0.0, "parting_C25–H28_Å": 1.83, "bonded": "Ti to 1 Si and 1 Ti; N to 1 Ti; H to 1 Si and 1 Ti; C to 1 Ti (×5)"}, "after": {"eV_against_the_top_on_the_structures_mesh": -0.08, "parting_C25–H28_Å": 2.55, "bonded": "Ti to 1 Si and 1 Ti; N to 1 Ti; H to 1 Si and 1 Ti; C to 1 Ti (×5)"}}, "at_the_top": {"bonds_to_the_slab_Å": {"Ti1–Si(s)": [2.88], "Ti1–Ti(s)": [3.19], "N15–Ti(s)": [2.16], "H28–Si(s)": [1.78], "H28–Ti(s)": [1.94], "C29–Ti(s)": [2.44], "C31–Ti(s)": [2.36], "C33–Ti(s)": [2.37], "C35–Ti(s)": [2.42], "C37–Ti(s)": [2.47]}, "own_bonds_Å": {"Ti1–N6": 1.95, "C2–N6": 1.45, "N6–C7": 1.46, "Ti1–N15": 2.06, "C11–N15": 1.48, "N15–C16": 1.48, "Ti1–N24": 2.0, "C20–N24": 1.47, "N24–C25": 1.34, "C29–C31": 1.41, "Ti1–C33": 2.31, "C31–C33": 1.45, "Ti1–H34": 2.04, "C33–H34": 1.17, "C33–C35": 1.45, "C29–C37": 1.42, "C35–C37": 1.41}, "bader_charge_e": -0.76, "bader_charges_e": {"Ti1": 1.78, "C2": 0.34, "N6": -1.08, "C7": 0.33, "C11": 0.28, "N15": -1.18, "C16": 0.28, "C20": 0.29, "N24": -1.18, "C25": 0.42, "C29": -0.12, "C31": -0.17, "C33": -0.39, "C35": -0.15, "C37": -0.12}, "work_function_eV": {"clean": 4.37, "with_it": 3.55}, "d_band_centre_of_the_bonded_atoms_when_clean_eV": 1.04, "largest_move_of_a_slab_atom_Å": 0.35, "wavenumbers_cm-1": "502i 52 60 66 74 79 99 108 121 128 136 155 161 161 187 192 208 212 214 222 225 243 245 277 286 290 319 327 346 349 361 434 457 483 536 543 573 619 627 748 754 769 782 823 839 846 871 873 876 917 935 947 1008 1024 1031 1042 1051 1052 1053 1059 1074 1080 1102 1104 1110 1120 1172 1192 1194 1197 1218 1288 1301 1350 1374 1382 1383 1394 1399 1405 1408 1412 1419 1424 1427 1429 1434 1436 1439 1443 1455 1458 2140 2856 2863 2872 2877 2887 2894 2896 2927 2945 2952 2986 2994 3003 3003 3023 3036 3104 3113 3124 3134 3144", "structure_Å": "Ti1 0.00 0.00 2.61; C2 -0.59 0.51 5.57; H3 -1.12 -0.24 6.19; H4 0.04 1.11 6.26; H5 -1.33 1.19 5.12; N6 0.23 -0.13 4.55; C7 1.25 -0.95 5.19; H8 0.78 -1.77 5.76; H9 1.92 -1.41 4.45; H10 1.86 -0.35 5.89; C11 2.74 0.95 2.90; H12 3.04 -0.05 2.55; H13 2.61 0.94 3.99; H14 3.57 1.64 2.64; N15 1.49 1.38 2.24; C16 1.09 2.68 2.82; H17 1.85 3.45 2.59; H18 0.99 2.59 3.92; H19 0.14 3.03 2.39; C20 -2.71 -0.57 3.36; H21 -2.05 -1.35 3.77; H22 -3.36 -0.20 4.18; H23 -3.35 -1.00 2.57; N24 -1.91 0.53 2.81; C25 -2.61 1.63 2.49; H26 -2.08 2.51 2.12; H27 -3.58 1.81 2.98; H28 -3.46 0.93 1.03; C29 0.03 -4.47 2.42; H30 -0.53 -5.40 2.50; C31 -0.54 -3.19 2.24; H32 -1.60 -2.98 2.18; C33 0.53 -2.21 2.23; H34 0.59 -1.47 1.33; C35 1.75 -2.96 2.38; H36 2.75 -2.54 2.42; C37 1.44 -4.33 2.50; H38 2.16 -5.14 2.62; Si(s) -1.05 0.37 -0.04; Ti(s) 1.47 1.27 0.08; Ti(s) -3.19 1.97 -0.58; Si(s) -4.03 -0.37 -0.04; Ti(s) 0.72 -3.54 0.28"}}, "notes": ["Ti(N(CH3)2)3(Cp)* is taken as it lands from the gas, with no full bond from its Ti to the slab. A form with one may be much lower, and may be the one in which it lands on another face.", "Whatever has over nine atoms other than H is in a wider cell than the rest. Each energy is taken against its own cell's clean slab.", "In RPBE the reactant lies above the free molecule at this structure, so that method's rates here mean little."], "doubts": ["Some of these results are doubtful; see the notes after them."], "notes_on_the_results": {"doubts": ["Ti(N(CH3)2)3(Cp)* has a ring that lies on the slab, and holds its Ti by only one carbon, so it's well on the way to splitting.", "Ti(CH3NCH2)(N(CH3)2)2(Cp)* is 0.48 eV higher in rev-vdW-DF2 in the lowest pose found with no bond past the usual limit."]}, "run_times": ["a search for a fragment's poses with the learned potential PET-MAD (158 atoms): 2,638 s on 16 vCPUs (Intel Xeon).", "a search for a step's saddles with the learned potential PET-MAD (158 atoms): 2,809 s on 16 vCPUs (Intel Xeon).", "rev-vdW-DF2 search for a saddle and its ends in our DFT code, with the learned potential PET-MAD choosing the steps (158 atoms): 5,815 s on 16 vCPUs (AMD EPYC).", "rev-vdW-DF2 relaxation of a slab in our DFT code (120 atoms): 102 s on 16 vCPUs (AMD EPYC).", "rev-vdW-DF2 single point on a slab in our DFT code, with a search for lower electronic states, 2 runs (120 atoms): 76 to 550 s each on 16 vCPUs (AMD EPYC, Intel Xeon).", "r²SCAN+rVV10 single point on a slab in our DFT code, with a search for lower electronic states, 2 runs (120 to 158 atoms): 217 to 372 s each on 16 vCPUs (AMD EPYC).", "optB88-vdW single point on a slab in our DFT code, with a search for lower electronic states, 2 runs (120 to 158 atoms): 85 to 125 s each on 16 vCPUs (AMD EPYC).", "RPBE single point on a slab in our DFT code, with a search for lower electronic states, 2 runs (120 to 158 atoms): 72 to 221 s each on 16 vCPUs (AMD EPYC, Intel Xeon).", "searches for saddles and their ends with a learned potential, and not DFT (158 atoms): 40 s on one shared H100.", "rev-vdW-DF2 single point on a slab in our DFT code, with a search for lower electronic states (158 atoms): 461 s on 32 vCPUs (Intel Xeon).", "rev-vdW-DF2 force constants of an adsorbate by finite differences in our DFT code, 7 runs (158 atoms): 2,382 to 6,990 s each on 16 vCPUs (AMD EPYC, Intel Xeon)."]}